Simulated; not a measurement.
{"formula": "Cs2GeO2S", "space_group": "C2/m", "property": "refractive index and optical absorption", "method": {"name": "r²SCAN+rVV10 by independent particles, moved to HSE06's gap, without excitons, local fields, phonons or spin–orbit coupling", "program": "dft", "known_error": "In our tests on 54 crystals with direct gaps over 1.2 eV, it missed the refractive index measured below the gap by 3% on average, while Abbe numbers were about a quarter too high, and absorption near the edge was often only half the measured."}, "notes": ["The remaining notes are on the crystal's structure and ground state.", "The gap in r²SCAN+rVV10 is typically 20 to 30% too narrow, by our tests."], "values": {"refractive_index_at_long_wavelengths": 1.78, "electronic_permittivity": 3.17, "refractive_index_at_589_nm": 1.81, "refractive_index_at_589_nm_by_polarisation": {"along b": 1.75, "nearly perpendicular to the ab plane": 1.8, "at 8° from a": 1.9}, "birefringence_at_long_wavelengths": 0.134, "birefringence_at_589_nm": 0.151, "abbe_number": 31, "onset_of_direct_absorption_at_1_per_μm_eV": 4.76, "onset_above_band_gap_eV": 0.39, "onset_of_direct_absorption_at_10_per_μm_eV": 5.5, "direct_absorption_at_589_nm_per_μm": 0, "efficiency_of_an_ideal_solar_cell_0.5_μm_thick_by_direct_absorption_percent": 0.0}, "structure": {"cell": {"a": 13.242, "b": 6.828, "c": 8.967, "beta": 127.92}, "sites": [["Cs", "4i", 0.0864, 0, 0.3104], ["Cs", "4i", 0.3524, 0, 0.2481], ["Ge", "4i", 0.3887, 0, 0.8241], ["O", "4g", 0, 0.3142, 0], ["O", "4i", 0.3831, 0, 0.6281], ["S", "4i", 0.2065, 0, 0.7728]], "relaxed_in": "r²SCAN+rVV10", "starting_structure": "a calculated one from the Open Quantum Materials Database"}, "ground_state": {"method": "r²SCAN+rVV10", "program": "dft", "energy_above_hull_meV_per_atom": 32, "magnetic_order": "none"}, "notes_on_the_results": {"notes": ["Every transition is moved up by 0.76 eV, which makes the least direct gap 4.37 eV, as in HSE06. That is also its band gap.", "The transition across r²SCAN+rVV10's least direct gap, at Γ, is forbidden or nearly so: its Kane energy 2|p|²/m is under 0.01 eV. The first transition at that point whose mean Kane energy is 1 eV or more lies 0.61 eV higher.", "Direct absorption that is under 1 per μm, but can still matter in a thick piece, begins at the least direct gap of 4.37 eV.", "Some polarisation reaches 1 per μm at 4.47 eV, and at 5.00 eV all of them do, a spread of 0.53 eV. The first polarisation lies at 18° from c and the last at 3° from a, 74° apart.", "Up to 11 eV, the mean ε₂, smoothed by 0.1 eV, has peaks of 3.6 at 6.6 eV and 3.3 at 8.7 eV.", "The onsets share the error of HSE06's gap. In our tests on crystals other than halides to which it gave 4 to 6 eV, HSE06 missed 14 measured band gaps by 0.4 eV on average, nearly always too narrow, and 28 edges of absorption by as much, either way."]}, "run_times": {"this_property": ["HSE06 single point with band energies (12 atoms, 18 k-points, bands at 4 k-points): 21 s on 16 vCPUs (Intel Xeon).", "r²SCAN+rVV10 single point with independent-particle optics (12 atoms, 60 k-points, 108 bands, k·p interpolation between the k-points): 77 s on 4 vCPUs (Intel Xeon).", "r²SCAN+rVV10 single point with independent-particle optics (12 atoms, 60 k-points, 1 k-point for the optics, 29 empty bands): 57 s on 4 vCPUs (Intel Xeon).", "Together these used 15 vCPU-minutes."]}}